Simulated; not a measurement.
{"formula": "Sc7Ga2Te2", "space_group": "Imm2", "property": "relaxed structure and formation energy", "method": {"name": "r²SCAN", "program": "dft", "known_error": "On alloys and other crystals with few anions or none in our tests, it missed measured formation enthalpies by 0.05 eV per atom and volumes by 1.5% on average. Its competing phases and elements may have used one too. Put on one zero, their energies agreed within 0.13 meV per atom in nine of ten, but about one magnetic run in fifty ended in another state."}, "notes": ["A learned potential took the relaxation's first steps, and DFT finished it. No distortion of lower symmetry was looked for, except any that an order of spins or orbitals brings, so the crystal may be unstable against one.", "The values with spin–orbit coupling rest on a further run, with no atom moved and the spins started along c. All the others leave it out.", "The hull is built from a list of measured and predicted phases of these elements, in the same method. Most of those were relaxed by a learned potential and then loosely by DFT, which in a few left the potential's cell as it was.", "In our tests the cohesive energies of 22 transition metals missed by 0.4 eV per atom on average, and a compound carries its elements' errors in proportion.", "The states at the Fermi level are averaged over about 0.1 eV.", "A label such as Sc1 counts that element's sites, in the structure's order.", "The formation energy is relative to hcp Sc (ferromagnetic in r²SCAN, unlike the real metal; the moments lower that metal by about 40 meV per Sc atom), α-Ga and trigonal Te.", "Our list of phases has no other structure of this formula, so none was compared."], "caution": "Some of these results are doubtful; see the notes after them.", "values": {"formation_energy_eV_per_atom": -0.797, "energy_above_hull_meV_per_atom": 18, "cohesive_energy_eV_per_atom": 4.29, "band_gap_eV": 0.0, "states_at_fermi_level_per_eV_per_atom": 0.58, "unenhanced_sommerfeld_coefficient_mJ_per_K2_per_mol_of_atoms": 1.37, "density_g_per_cm3": 4.7, "volume_Å3_per_atom": 22.78, "magnetic_order": "antiferromagnetic", "kind_of_order_is_decided_in_this_method": true, "net_moment_μB_per_formula_unit": 0.0, "formation_energy_with_spin_orbit_eV_per_atom": -0.793, "band_gap_with_spin_orbit_eV": 0.0, "states_at_fermi_level_with_spin_orbit_per_eV_per_atom": 0.58, "dimensions_of_bonding": 3, "is_polar": true, "nearest_neighbours_Å": {"Sc–Ga": 2.73, "Sc–Te": 2.87}, "neighbours": {"Sc1": "3 Te (1 at 3.05 and 2 at 3.08 Å), 2 Ga at 3.28 Å and 8 Sc (4 at 3.42 and 4 at 3.65 Å)", "Sc2": "2 Ga at 2.79 Å, 3 Te (1 at 2.93 and 2 at 3.00 Å) and 7 Sc at 3.17 to 3.70 Å", "Sc3": "3 Ga (2 at 2.73 and 1 at 2.98 Å), 1 Te at 2.87 Å and 8 Sc at 3.17 to 3.42 Å", "Sc4": "3 Ga (2 at 2.82 and 1 at 3.34 Å), 2 Te at 2.98 Å and 8 Sc at 3.30 to 3.70 Å", "Ga": "9 Sc at 2.73 to 3.34 Å", "Te1": "7 Sc (2 at 2.93, 4 at 2.98 and 1 at 3.05 Å)", "Te2": "8 Sc (2 at 2.87, 4 at 3.00 and 2 at 3.08 Å)"}, "lowest_mixture_of_other_formulas": [{"formula": "Sc6GaTe2", "space_group": "Pnma", "share_of_atoms": 0.545, "formation_energy_eV_per_atom": -0.819, "structure_is_by_analogy": true}, {"formula": "Sc5Ga2Te2", "space_group": "Cmce", "share_of_atoms": 0.273, "formation_energy_eV_per_atom": -0.989, "structure_is_from": "Alexandria"}, {"formula": "Sc2Ga", "space_group": "P6_3/mmc", "share_of_atoms": 0.182, "formation_energy_eV_per_atom": -0.543, "structure_is_by_analogy": true}], "energy_above_that_mixture_meV_per_atom": 18}, "structure": {"cell": {"a": 4.068, "b": 13.849, "c": 8.897}, "sites": [["Sc", "2a", 0, 0, 0], ["Sc", "4d", 0, 0.1316, 0.4001], ["Sc", "4d", 0, 0.315, 0.6136], ["Sc", "4d", 0, 0.3531, 0.2472], ["Ga", "4d", 0, 0.2314, 0.9227], ["Te", "2a", 0, 0, 0.6576], ["Te", "2b", 0, 0.5, 0.7593]], "relaxed_in": "r²SCAN", "before_relaxation": {"source": "a calculated one from the Alexandria database", "space_group": "Imm2", "cell": {"a": 4.089, "b": 13.814, "c": 8.907}, "sites": [["Sc", "2a", 0, 0, 0], ["Sc", "4d", 0, 0.1316, 0.3982], ["Sc", "4d", 0, 0.3139, 0.6146], ["Sc", "4d", 0, 0.3542, 0.2455], ["Ga", "4d", 0, 0.23, 0.9226], ["Te", "2a", 0, 0, 0.6561], ["Te", "2b", 0, 0.5, 0.7593]]}}, "notes_on_the_results": {"notes": ["Through its 1 to 3 Te, each Sc shares a face with 0 to 1 Sc, edges with 0 to 2 Sc, and corners with 7 to 16 Sc (Sc–Te–Sc 69 to 149°). That count leaves out Ga.", "The relaxed crystal is itself among the listed phases, one from Alexandria.", "DFT often gives a metal weak moments that the real one lacks, so this one's may not be real."]}, "run_times": {"relaxation_and_ground_state": ["The learned potential PET-MAD, first guess at the structure, which DFT may not use (11 atoms): 15 s on 4 vCPUs (AMD EPYC).", "r²SCAN single point, 2 runs (11 atoms): 21 s (225 k-points, light settings) and 46 s (40 k-points, spin-polarised) on 4 vCPUs (AMD EPYC).", "r²SCAN single point, 11 runs (spin-polarised): from 27 s (11 atoms, 216 k-points, light settings) to 4.8 min (22 atoms, 160 k-points, light settings) on 16 vCPUs (AMD EPYC), summing to 23 min.", "r²SCAN relaxation (11 atoms, 144 k-points, spin-polarised, 7 steps): 3.9 min on 16 vCPUs (AMD EPYC).", "r²SCAN single point (22 atoms, 144 k-points, spin-polarised, light settings): 9.1 min on 16 vCPUs (AMD EPYC).", "r²SCAN relaxation, 4 runs (spin-polarised): from 2.4 min (11 atoms, 400 k-points, 5 steps) to 3.5 min (22 atoms, 108 k-points, 4 steps) on 16 vCPUs (AMD EPYC), summing to 12 min.", "r²SCAN single point with band energies (22 atoms, 288 k-points, bands at 144 k-points, spin-polarised): 5.5 min on 16 vCPUs (AMD EPYC).", "r²SCAN single point with density of states (22 atoms, 48 k-points, 384-point k-mesh for the density of states, spin-polarised): 1.9 min on 16 vCPUs (AMD EPYC).", "r²SCAN+SOC single point with density of states (22 atoms, 48 k-points, 384-point k-mesh for the density of states): 62 min on 16 vCPUs (AMD EPYC).", "Together these used 31 vCPU-hours."]}}